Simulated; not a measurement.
{"formula": "C14H9ClN2", "space_group": "P2_1", "property": "orbital make-up of the electronic states", "method": {"name": "r²SCAN+rVV10, with Löwdin's projections of the states", "program": "our DFT code", "known_error": "In our tests on 61 crystals, our DFT code and VASP agreed within 0.05 eV on a centre and 1 point on a share nine times in ten, but another choice of orbitals often changes a share by 10 to 60% of itself, and typically moves a centre by 0.1 eV, or by 0.3 for an early metal's d and 0.7 for a metal's p."}, "notes": ["Our DFT code projects the states on free atoms' orbitals, made orthogonal by Löwdin's method, and our own script averages over energy, so counts and shares are approximate.", "A shell's centre is the mean energy of the middle 80% of its filled states, over all its element's atoms, and its marks are the means around their 10% and 90% points. Its count includes its share of the bonds, so a formally empty shell has one too.", "What a shell has below the lowest energy that is counted, as in the 2s bands of N, O and F, is left out, so its count can be short.", "Energies are from the valence-band top, and states are counted down to −12 eV. A shell may have gaps between its marks, so its centre is a mean and needn't be a level. Weight in a distant band can pull a mark far out, and the centre too.", "The shares of the highest filled and the lowest empty state are means over any states that are degenerate with them. Those within 0.3 eV can differ, since a flatter band nearby can outweigh that state.", "The rest of the states lies in shells that aren't named, such as most elements' outer s, or in no orbital, as between the atoms.", "The remaining notes are on the crystal's structure and ground state.", "In a crystal of molecules, the gap in r²SCAN+rVV10 was typically 35 to 45% narrower than by G₀W₀ in our tests."], "structure": {"cell": {"a": 9.313, "b": 4.698, "c": 12.283, "beta": 103.81}, "sites": [["C", "2a", 0.0224, 0, 0.3782], ["C", "2a", 0.0524, 0.7354, 0.8255], ["C", "2a", 0.0938, 0.9171, 0.2923], ["C", "2a", 0.0964, 0.8672, 0.9314], ["C", "2a", 0.1224, 0.8171, 0.7393], ["C", "2a", 0.205, 0.0705, 0.951], ["C", "2a", 0.2115, 0.6997, 0.312], ["C", "2a", 0.2333, 0.0277, 0.7599], ["C", "2a", 0.2551, 0.553, 0.4139], ["C", "2a", 0.273, 0.1487, 0.8646], ["C", "2a", 0.2831, 0.6371, 0.2267], ["C", "2a", 0.3663, 0.3489, 0.4291], ["C", "2a", 0.3936, 0.4335, 0.2422], ["C", "2a", 0.4359, 0.2879, 0.3436], ["H", "2a", 0.0429, 0.8081, 0.9974], ["H", "2a", 0.0541, 0.9047, 0.4612], ["H", "2a", 0.2032, 0.596, 0.4824], ["H", "2a", 0.2376, 0.1736, 0.0321], ["H", "2a", 0.2512, 0.7514, 0.1482], ["H", "2a", 0.2855, 0.0882, 0.6934], ["H", "2a", 0.3988, 0.2352, 0.508], ["H", "2a", 0.4481, 0.3898, 0.1753], ["H", "2a", 0.4779, 0.6277, 0.6448], ["N", "2a", 0.0552, 0.0357, 0.192], ["N", "2a", 0.0824, 0.6925, 0.6366], ["Cl", "2a", 0.4103, 0.4059, 0.8943]], "relaxed_in": "r²SCAN+rVV10", "starting_structure": "a measured one from the Crystallography Open Database"}, "values": {"filled_shells": {"C 2p": {"electrons_per_atom": 2.8, "centre_eV": -4.79, "lower_mark_eV": -9.6, "upper_mark_eV": -0.8}, "H 1s": {"electrons_per_atom": 0.7, "centre_eV": -5.69, "lower_mark_eV": -9.7, "upper_mark_eV": -2.9}, "N 2p": {"electrons_per_atom": 3.5, "centre_eV": -3.65, "lower_mark_eV": -9.3, "upper_mark_eV": -0.4}, "Cl 3p": {"electrons_per_atom": 5.1, "centre_eV": -3.17, "lower_mark_eV": -6.6, "upper_mark_eV": -1.4}}, "shares_within_0.3_eV_of_the_valence_band_top_percent": {"C 2p": 66, "N 2p": 21, "Cl 3p": 6, "H 1s": 1, "the rest": 5}, "shares_within_0.3_eV_of_the_conduction_band_bottom_percent": {"C 2p": 60, "N 2p": 36, "Cl 3p": 1, "the rest": 3}, "shares_of_the_highest_filled_state_percent": {"C 2p": 85, "Cl 3p": 8, "N 2p": 6, "the rest": 1}, "shares_of_the_lowest_empty_state_percent": {"C 2p": 62, "N 2p": 33, "Cl 3p": 1, "the rest": 4}}, "ground_state": {"method": "r²SCAN+rVV10", "program": "our DFT code", "energy_above_hull_meV_per_atom": 263, "magnetic_order": "none"}, "notes_on_the_results": {"notes": ["The remaining notes are on the crystal's structure and ground state.", "Its volume ends 6% smaller than in the measured structure from which it began. The calculation leaves out thermal and zero-point expansion."]}, "run_times": {"this_property": ["Our DFT code, r²SCAN+rVV10 single point with density of states (52 atoms, 54 k-points, 360-point k-mesh for the density of states): 2.4 min on 16 vCPUs (AMD EPYC)."]}}